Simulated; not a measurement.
{"formula": "BaGe4O9", "space_group": "P321", "property": "point defect", "of": {"defect": "As on Ge's site", "site": ["Ge", "6g", 0.1498, 0.6625, 0.5916]}, "method": {"name": "HSE06 supercell at one k-point, with the atoms relaxed from where r²SCAN left them after a search in PBEsol, and corrected for its size, with r²SCAN's changes of energy in a larger supercell of 168 atoms", "program": "VASP 6.6.1, with our DFT code for the band gap and the permittivities, and pydefect 0.10.1 for the correction", "known_error": "Twenty donors' levels were 0.13 eV from measured ones on average, but the eight deeper than 0.1 eV were 0.3 off and the worst 1.2; those tests had no larger supercell and no relaxation in the hybrid."}, "notes": ["Only the nearest neighbours are listed, so longer bonds may be left out. An element's sites are numbered in the order in which the structure lists them.", "The remaining notes are on the crystal's structure and ground state.", "The gap in r²SCAN is typically 20 to 30% too narrow, by our tests."], "caution": "Some of these results are doubtful; see the notes after them.", "values": {"host_band_gap_eV": 5.26, "stable_charges": [1, -1], "transition_levels": [{"charges": "+1/-1", "above_valence_band_eV": 3.84, "below_conduction_band_eV": 1.42}]}, "structure": {"cell": {"a": 11.649, "c": 4.755}, "sites": [["Ba", "3e", 0.332, 0, 0], ["Ge", "1a", 0, 0, 0], ["Ge", "2d", "1/3", "2/3", 0.1011], ["Ge", "3f", 0.821, 0, 0.5], ["Ge", "6g", 0.1498, 0.6625, 0.5916], ["O", "3f", 0.5179, 0, 0.5], ["O", "6g", 0.0636, 0.1518, 0.2352], ["O", "6g", 0.1115, 0.7868, 0.6916], ["O", "6g", 0.182, 0.5885, 0.8752], ["O", "6g", 0.2502, 0.5137, 0.3256]], "relaxed_in": "r²SCAN", "starting_structure": "a calculated one from the Materials Project"}, "ground_state": {"method": "r²SCAN", "program": "our DFT code", "energy_above_hull_meV_per_atom": 0, "magnetic_order": "none"}, "notes_on_the_results": {"notes": ["The perfect crystal gains by a distortion that a defect or a carrier set off in another calculation, so it is probably unstable at 0 K, and these numbers are for the undistorted form.", "Charges from +1 to −1 were calculated, in a supercell of 84 atoms whose images lie 9.5 Å apart. There, at one mean-value k-point, away from Γ, VASP relaxed 39 defect structures with PBEsol, and then, with r²SCAN, the best at each charge that the defect held. A relaxation stops, often at its first step in the second functional, once it is predicted to gain under 4 meV more in the first or 8 meV in the second, and that gain is counted. One that runs out of steps may have up to 50 meV left. The size correction (after Kumagai and Oba) uses a static permittivity of 9.8 to 12.0 by axis. Each of three sites of Ge had its own search through the charges. The numbers here are for the site Ge4, on which the defect costs least in r²SCAN, to within 0.05 eV, at a charge of −1. Of the four sites that Ge has, only three were calculated.", "VASP then relaxed the perfect cell and three of the defect's structures in HSE06, on the same lattice. The perfect cell's atoms moved by up to 0.01 Å, which gained 0.05 eV, and the defect's structures were given the same moves beforehand. The valence-band top is the perfect cell's highest level, moved by r²SCAN's step from its k-point to the true top. The gap of 5.26 eV is HSE06's by our DFT code on r²SCAN's structure, plus the 0.06 eV by which relaxing widened it at the cell's k-point.", "With r²SCAN, VASP also relaxed the states that are stable or nearly so in a larger supercell, of 168 atoms whose images lie 12.6 Å apart, and corrected them likewise. That changed their energies by +0.03 eV at +1, −0.03 eV at 0 and −0.06 eV at −1. HSE06 wasn't run in that cell, and its energies at those charges are given the same changes.", "As the Fermi level rises through the gap, the defect's charge goes from +1 to −1. (+1/−1) lies 3.84 eV above the valence-band top and 1.42 eV below the conduction-band bottom. It takes more than one electron at once (negative U), and there the charge 0 lies 0.51 eV higher.", "Counting from the valence-band top, the study from r²SCAN's energies, in HSE06's gap of 5.20 eV on r²SCAN's structure, has (+1/−1) at 3.70 eV.", "At a charge of +1, it has 4 O at 1.69 Å, where Ge had 4 O at 1.74 to 1.77 Å. At a charge of −1, it has 4 O at 1.77 to 2.05 Å, where Ge had 4 O at 1.74 to 1.77 Å, and lies 0.4 Å off the site, and one O atom has moved 1.0 Å off its site.", "The defect's own relaxation in HSE06 gained 0.02 eV at +1, 0.03 eV at 0 and 0.04 eV at −1.", "The levels on the other sites are only for information, and are from r²SCAN's energies in the first supercell, counted from HSE06's valence-band top. On Ge2 it costs 0.11 eV less in mid-gap, and has (+1/0) at 4.59 eV; (0/−1) at 4.72 eV. On Ge1 it costs 0.27 eV more in mid-gap, and has (+1/−1) at 4.06 eV.", "HSE06 often makes so wide a gap too narrow, by a few tenths of an eV or, in the widest, by over 2 eV, so levels may lie further from one edge or both than is given, and one just inside the true gap may be missed."]}, "run_times": {"this_property": ["Our DFT code, r²SCAN single point (42 atoms, 20 k-points): 28 s on 4 vCPUs (Intel Xeon 6975P-C).", "Our DFT code, HSE06 single point with band energies (42 atoms, 16 k-points, bands at 3 k-points): 3.6 min on 16 vCPUs (AMD EPYC).", "Our DFT code, r²SCAN single point with band energies (42 atoms, 45 k-points, bands at 4 k-points): 58 s on 4 vCPUs (Intel Xeon 6975P-C).", "Our DFT code, r²SCAN DFPT Γ-point phonons, permittivity and Born charges with their ground state (42 atoms, 20 k-points, further k-points of its own for the field's response): 2.7 min on 16 vCPUs (AMD EPYC).", "pydefect, finite-size charge corrections, 47 runs: 2 to 6 s each on 4 vCPUs, summing to 2.0 min.", "Its runs, timed or not, include those on the perfect crystal, and the semilocal search for the defect's structures."]}}